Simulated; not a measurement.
{"formula": "RbAgNpCl6", "space_group": "P-31c", "property": "magnetic ground state among collinear orders", "method": {"name": "r²SCAN+U (U = 1 eV on Np)", "program": "dft", "known_error": "Our tests don't give its error for the magnetic order of a compound of Np or Pu, and it can choose the wrong order, or give one to a crystal that really has none."}, "notes": ["The moments are spins alone, and a site's is that within a sphere whose radius is about 0.4 of its atom's shortest bond.", "The values with spin–orbit coupling rest on a further run, with no atom moved and the spins started along c. All the others leave it out. A small change in an actinide's spin doesn't show that the coupling matters little.", "The moments on neptunium are the spins alone, without the orbital moment, which opposes the spin and is usually as large or larger. The real moments on neptunium, and their order, may be quite different, or they may vanish."], "caution": "Some of these results are doubtful; see the notes after them.", "values": {"magnetic_order": "ferromagnetic", "kind_of_order_is_decided_in_this_method": false, "net_moment_μB_per_formula_unit": 3.0, "magnetisation_T": 0.11, "site_moments_μB": {"Np": 2.88}, "with_spin_orbit": {"sizes_of_spin_moments_μB": {"Np": 2.74}, "net_spin_moment_μB_per_formula_unit": 2.87}, "without_it_on_the_same_k_points": {"sizes_of_spin_moments_μB": {"Np": 2.88}, "net_spin_moment_μB_per_formula_unit": 3.0}}, "structure": {"cell": {"a": 6.886, "c": 14.875}, "sites": [["Rb", "2b", 0, 0, 0], ["Ag", "2c", "1/3", "2/3", 0.25], ["Np", "2d", "2/3", "1/3", 0.25], ["Cl", "12i", 0.0156, 0.366, 0.647]], "relaxed_in": "r²SCAN+U (U = 1 eV on Np)", "starting_structure": "a calculated one from the Alexandria database"}, "ground_state": {"method": "r²SCAN+U", "program": "dft", "energy_above_hull_meV_per_atom": 8}, "notes_on_the_results": {"notes": ["The lowest orders that were compared lie within 1 meV per magnetic atom of each other, so in this method the crystal would order only below about 10 K, if at all, unless other pairs of spins couple more strongly.", "The magnetic order is undecided, since the lowest states are too close to rank with confidence. One of them has opposed spins and no net moment, and the values are for another.", "This is the lowest state found from seven collinear starts. With the full k-points, and relaxed only where that promised a gain, the best other state, in which the share of Np–Np pairs that are opposed is none at 6.89 Å and all at 8.43 Å, lies within 0.1 meV per Np of it.", "The electrons with a U may settle in several states, and this is the lowest that a search found in this cell."]}}